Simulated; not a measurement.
{"formula": "NiCrO(PO4)", "space_group": "C2/c", "property": "band gap", "method": {"name": "HSE06, without phonons or spin–orbit coupling", "program": "dft", "known_error": "In our tests on 44 magnetic insulators of 3d metals, HSE06 missed the measured gap, mostly an edge of absorption, by 0.7 eV on average, and was usually too wide."}, "notes": ["The least direct gap is taken within one spin.", "Excitations within a partly filled d shell can absorb light far below this gap.", "Coordinates of k are in the reciprocal axes of the conventional cell.", "The remaining notes are on the crystal's structure and ground state.", "r²SCAN+U can choose the wrong magnetic order, or give one to a crystal that really has none."], "caution": "The crystal's structure or ground state is in some doubt; see the notes after the results.", "values": {"band_gap_eV": 3.98, "gap_type": "between opposite spins", "valence_top_at": "zone-boundary point k = (0, 1, 0)", "conduction_bottom_at": "zone-boundary point k = (0, 1, 0)", "least_direct_gap_eV": 4.02, "least_direct_gap_at": "zone-boundary point k = (0, 1, 0)", "sizes_of_the_largest_moments_within_atomic_spheres_μB": {"Cr": 2.46, "Ni": 1.7}}, "structure": {"cell": {"a": 7.515, "b": 7.532, "c": 7.095, "beta": 121.72}, "sites": [["Ni", "4a", 0, 0, 0], ["Cr", "4c", 0.25, 0.25, 0], ["P", "4e", 0, 0.3778, 0.25], ["O", "4e", 0, 0.8623, 0.25], ["O", "8f", 0.0672, 0.2552, 0.1259], ["O", "8f", 0.1874, 0.4977, 0.4005]], "relaxed_in": "r²SCAN+U (U = 2.4 eV on Ni and 1 eV on Cr)", "starting_structure": "a calculated one from the Materials Project"}, "ground_state": {"method": "r²SCAN+U", "program": "dft", "energy_above_hull_meV_per_atom": 0, "band_gap_eV": 2.49, "magnetic_order": "ferrimagnetic"}, "notes_on_the_results": {"notes": ["The valence top is in the minority spin, and the conduction bottom in the other.", "The remaining notes are on the crystal's structure and ground state.", "In rougher runs, whose k-points may differ, another magnetic order lies only 1.0 meV per Ni or Cr atom above the one that is given, and has a gap in r²SCAN+U that is about 0.5 eV wider."]}, "run_times": {"this_property": ["HSE06 single point with band energies (16 atoms, 45 k-points, bands at 5 k-points, spin-polarised): 47 s on 16 vCPUs (AMD EPYC)."]}}